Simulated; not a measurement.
{"formula": "La2MgPd4Si3", "space_group": "P-4m2", "property": "relaxed structure and formation energy", "method": {"name": "r²SCAN", "program": "dft", "known_error": "On alloys and other crystals with few anions or none in our tests, it missed measured formation enthalpies by 0.05 eV per atom and volumes by 1.5% on average. Its competing phases and elements may have used any of our builds. Put on one zero, their energies agreed within 0.13 meV per atom in nine of ten, but about one magnetic run in fifty ended in another state."}, "notes": ["A learned potential took the relaxation's first steps, and DFT finished it. No distortion of lower symmetry was looked for, except any that an order of spins or orbitals brings, so the crystal may be unstable against one.", "The hull is built from a list of measured and predicted phases of these elements, in the same method. Most of those were relaxed by a learned potential and then loosely by DFT, which in a few left the potential's cell as it was.", "In our tests the cohesive energies of 22 transition metals missed by 0.4 eV per atom on average, and a compound carries its elements' errors in proportion.", "The states at the Fermi level are averaged over about 0.1 eV.", "A label such as Pd1 counts that element's sites, in the structure's order.", "Our list of phases has no other structure of this formula, so none was compared."], "values": {"formation_energy_eV_per_atom": -0.897, "energy_above_hull_meV_per_atom": 32, "cohesive_energy_eV_per_atom": 4.89, "band_gap_eV": 0.0, "states_at_fermi_level_per_eV_per_atom": 0.42, "unenhanced_sommerfeld_coefficient_mJ_per_K2_per_mol_of_atoms": 1.0, "density_g_per_cm3": 7.13, "volume_Å3_per_atom": 18.91, "magnetic_order": "none", "dimensions_of_bonding": 3, "is_polar": false, "nearest_neighbours_Å": {"Pd–Si": 2.44, "Mg–Pd": 2.56, "La–Pd": 3.28}, "neighbours": {"La": "8 Pd (4 at 3.28 and 4 at 3.30 Å), 6 Si (4 at 3.28 and 2 at 3.38 Å) and 2 Mg at 3.38 Å [1 more Si at 3.78 Å]", "Mg": "4 Pd at 2.56 Å, 4 Si at 3.04 Å and 4 La at 3.38 Å", "Pd1 and Pd2": "4 Si at 2.50 Å, 4 Pd at 3.04 Å and 4 La at 3.30 Å", "Pd3": "3 Si (1 at 2.44 and 2 at 2.56 Å), 2 Mg at 2.56 Å and 4 La at 3.28 Å", "Si1": "4 Pd at 2.56 Å, 4 Mg at 3.04 Å and 4 La at 3.38 Å [distorted cuboctahedron]", "Si2": "5 Pd (1 at 2.44 and 4 at 2.50 Å) and 4 La at 3.28 Å [1 more La at 3.78 Å]"}, "shortest_distances_of_other_pairs_Å": {"Si–Si": 3.97}, "lowest_mixture_of_other_formulas": [{"formula": "La2Pd3Si3", "space_group": "Pmmn", "share_of_atoms": 0.8, "formation_energy_eV_per_atom": -0.981, "structure_is_from": "OQMD"}, {"formula": "MgPd", "space_group": "Pm-3m", "share_of_atoms": 0.2, "formation_energy_eV_per_atom": -0.717, "structure_is_from": "the Materials Project"}], "energy_above_that_mixture_meV_per_atom": 32}, "structure": {"cell": {"a": 4.3, "c": 10.227}, "sites": [["La", "2g", 0, 0.5, 0.2554], ["Mg", "1a", 0, 0, 0], ["Pd", "1c", 0.5, 0.5, 0.5], ["Pd", "1d", 0, 0, 0.5], ["Pd", "2g", 0, 0.5, 0.8636], ["Si", "1b", 0.5, 0.5, 0], ["Si", "2g", 0, 0.5, 0.6246]], "relaxed_in": "r²SCAN", "before_relaxation": {"source": "a calculated one from the Alexandria database", "space_group": "P-4m2", "cell": {"a": 4.322, "c": 10.24}, "sites": [["La", "2g", 0, 0.5, 0.2546], ["Mg", "1a", 0, 0, 0], ["Pd", "1c", 0.5, 0.5, 0.5], ["Pd", "1d", 0, 0, 0.5], ["Pd", "2g", 0, 0.5, 0.8626], ["Si", "1b", 0.5, 0.5, 0], ["Si", "2g", 0, 0.5, 0.6241]]}}, "notes_on_the_results": {"notes": ["The formation energy is relative to double hcp La, hcp Mg, fcc Pd (ferromagnetic in r²SCAN, unlike the real metal; the moments lower that metal by about 10 meV per Pd atom) and diamond Si.", "No lower state came from starting with parallel or opposed spins."]}, "run_times": {"relaxation_and_ground_state": ["The learned potential PET-MAD, first guess at the structure, which DFT may not use (10 atoms): 12 s on 4 vCPUs (AMD EPYC).", "r²SCAN single point, 9 runs (10 atoms): from 6 s (192 k-points, light settings) to 26 s (486 k-points) on 4 vCPUs (AMD EPYC), summing to 2.4 min.", "r²SCAN single point, 3 runs (20 atoms, spin-polarised, light settings): from 17 s (98 k-points) to 37 s (128 k-points) on 16 vCPUs (AMD EPYC), summing to 73 s.", "r²SCAN relaxation (10 atoms, 196 k-points, 4 steps): 24 s on 4 vCPUs (AMD EPYC).", "r²SCAN single point with band energies (10 atoms, 256 k-points, bands at 126 k-points): 11 s on 16 vCPUs (AMD EPYC).", "Together these used 34 vCPU-minutes."]}}